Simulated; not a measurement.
{"formula": "KCuHg2Cl8", "space_group": "P-1", "property": "relaxed structure and formation energy", "method": {"name": "r²SCAN+rVV10", "program": "dft", "known_error": "On crystals of molecules or chains in our tests, it missed measured formation enthalpies by 0.07 eV per atom and volumes by 3% on average. Its competing phases and elements may have used any of our builds. Put on one zero, their energies agreed within 0.13 meV per atom in nine of ten, but about one magnetic run in fifty ended in another state."}, "notes": ["The values with spin–orbit coupling rest on a further run, with no atom moved. All the others leave it out.", "The hull is built from a list of measured and predicted phases of these elements, in the same method. Most of those were relaxed by a learned potential and then loosely by DFT, which in a few left the potential's cell as it was.", "In our tests the cohesive energies of 22 transition metals missed by 0.4 eV per atom on average, and a compound carries its elements' errors in proportion.", "A label such as Cl1 counts that element's sites, in the structure's order.", "The formation energy is relative to bcc K, fcc Cu, solid Hg and Cl₂ molecules.", "Our list of phases has no other structure of this formula, so none was compared.", "r²SCAN binds monovalent Cu in halides too weakly against divalent Cu and the metal, by 0.3 to 0.5 eV for each Cu atom in our tests against measurement. So it makes the real CuCl, CuBr and CuI unstable, and halides with less Cu too stable."], "caution": "Some of these results are doubtful; see the notes after them.", "structure": {"cell": {"a": 6.19, "b": 6.887, "c": 8.213, "alpha": 80.15, "beta": 74.16, "gamma": 84.64}, "sites": [["K", "1a", 0, 0, 0], ["Cu", "1b", 0, 0, 0.5], ["Hg", "2i", 0.4723, 0.4973, 0.2742], ["Cl", "2i", 0.1631, 0.8133, 0.678], ["Cl", "2i", 0.2655, 0.9106, 0.2846], ["Cl", "2i", 0.2432, 0.3397, 0.5254], ["Cl", "2i", 0.2832, 0.3672, 0.9813]], "relaxed_in": "r²SCAN+rVV10", "before_relaxation": {"source": "a calculated one from the Alexandria database", "space_group": "P-1", "cell": {"a": 6.733, "b": 7.578, "c": 8.504, "alpha": 85.51, "beta": 72.8, "gamma": 86.76}, "sites": [["K", "1a", 0, 0, 0], ["Cu", "1b", 0, 0, 0.5], ["Hg", "2i", 0.4774, 0.5407, 0.272], ["Cl", "2i", 0.1897, 0.8723, 0.6474], ["Cl", "2i", 0.2213, 0.8988, 0.2778], ["Cl", "2i", 0.2633, 0.3797, 0.4971], ["Cl", "2i", 0.3036, 0.3367, 0.9751]]}}, "values": {"formation_energy_eV_per_atom": -0.976, "energy_above_hull_meV_per_atom": 62, "cohesive_energy_eV_per_atom": 2.4, "band_gap_eV": 0.76, "gap_is_direct": false, "least_direct_gap_eV": 0.91, "density_g_per_cm3": 3.95, "volume_Å3_per_atom": 27.62, "magnetic_order": "none", "formation_energy_with_spin_orbit_eV_per_atom": -0.975, "band_gap_with_spin_orbit_eV": 0.75, "least_direct_gap_with_spin_orbit_eV": 0.91, "dimensions_of_bonding": 1, "is_polar": false, "nearest_neighbours_Å": {"Cu–Cl": 2.18, "Hg–Cl": 2.32, "K–Cl": 3.02}, "neighbours": {"K": "6 Cl (2 at 3.02, 2 at 3.16 and 2 at 3.17 Å)", "Cu": "6 Cl (2 at 2.18, 2 at 2.19 and 2 at 2.96 Å) [CuCl₄ square]", "Hg": "6 Cl (2 at 2.32 to 2.33 and 4 at 3.01 to 3.23 Å, the nearest two 176° apart)", "Cl1 and Cl2": "1 Cu at 2.18 to 2.19 Å, 1 Hg at 3.01 to 3.02 Å and 1 K at 3.02 to 3.16 Å", "Cl3": "2 Hg at 2.32 and 3.11 Å and 1 Cu at 2.96 Å", "Cl4": "2 Hg at 2.33 and 3.23 Å and 1 K at 3.17 Å"}, "shortest_distances_of_other_pairs_Å": {"Hg–Hg": 3.82}, "lowest_mixture_of_other_formulas": [{"formula": "KHg5Cl11", "space_group": "C2/m", "share_of_atoms": 0.354, "formation_energy_eV_per_atom": -1.026, "structure_is_from": "the Materials Project"}, {"formula": "KHgCl3", "space_group": "Pnma", "share_of_atoms": 0.312, "formation_energy_eV_per_atom": -1.458, "structure_is_by_analogy": true}, {"formula": "CuCl2", "space_group": "C2/m", "share_of_atoms": 0.25, "formation_energy_eV_per_atom": -0.804, "structure_is_from": "the Materials Project"}, {"formula": "Cl2", "space_group": "Cmce", "share_of_atoms": 0.083, "formation_energy_eV_per_atom": -0.207, "structure_is_from": "the Materials Project"}], "energy_above_that_mixture_meV_per_atom": 62}, "notes_on_the_results": {"notes": ["DFT reaches this structure both by itself and after a learned potential has taken the relaxation's first steps. No distortion of lower symmetry was looked for, except any that an order of spins or orbitals brings, so the crystal may be unstable against one.", "The crystal's relaxation moved far from the starting structure.", "Through its 6 Cl, Cu shares corners with 8 Hg. Through its 6 Cl, Hg shares edges with 2 Hg, and corners with 4 Cu. That count leaves out K.", "The strongest bonds, judged by their lengths, form chains, and the shortest contact between those is Cu–Cl at 2.96 Å.", "No moments survive from a start with parallel spins.", "The band gap is indirect, from the zone-boundary point k = (0, 0.5, 0.5) to the zone-boundary point k = (0.5, 0.5, 0). The least direct gap lies at the zone-boundary point k = (0, 0.5, 0.5). Here k is in the reciprocal axes of the conventional cell.", "At its size, the gap in r²SCAN+rVV10 is typically 20 to 40% too narrow, by our tests, and can be under half the real one."]}, "run_times": {"relaxation_and_ground_state": ["The learned potential PET-MAD, first guess at the structure, which DFT may not use (12 atoms): 12 s on 4 vCPUs (Intel Xeon).", "r²SCAN+rVV10 single point, 4 runs (12 atoms): from 8 s (24 k-points, spin-polarised) to 17 s (144 k-points) on 16 vCPUs (Intel Xeon), summing to 57 s.", "r²SCAN+rVV10 single point (12 atoms, 40 k-points): 12 s on 4 vCPUs (Intel Xeon).", "r²SCAN+rVV10 relaxation, 5 runs (12 atoms): from 10 s (60 k-points, 2 steps) to 31 s (120 k-points, 2 steps) on 16 vCPUs (Intel Xeon), summing to 98 s.", "r²SCAN+rVV10 single point with band energies, 3 runs (12 atoms, 75 k-points): from 9 s (bands at 29 k-points) to 20 s (bands at 240 k-points) on 16 vCPUs (Intel Xeon), summing to 40 s.", "r²SCAN+rVV10+SOC single point with band energies (12 atoms, 40 k-points, bands at 14 k-points): 24 s on 16 vCPUs (Intel Xeon).", "Together these used 60 vCPU-minutes."]}}